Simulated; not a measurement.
{"formula": "CoNi3Cu", "space_group": "R3m", "property": "orbital make-up of the electronic states", "method": {"name": "r²SCAN, with Löwdin's projections of the states", "program": "our DFT code", "known_error": "In our tests on 61 crystals, our DFT code and VASP agreed within 0.05 eV on a centre and 1 point on a share nine times in ten, but another choice of orbitals often changes a share by 10 to 60% of itself, and typically moves a centre by 0.1 eV, or by 0.3 for an early metal's d and 0.7 for a metal's p."}, "notes": ["Our DFT code projects the states on free atoms' orbitals, made orthogonal by Löwdin's method, and our own script averages over energy, so counts and shares are approximate.", "A shell's centre is the mean energy of the middle 80% of its filled states, over all its element's atoms, and its marks are the means around their 10% and 90% points. Its count includes its share of the bonds, so a formally empty shell has one too.", "Energies are from the Fermi level, and states are counted down to −12 eV. A shell may have gaps between its marks, so its centre is a mean and needn't be a level. Weight in a distant band can pull a mark far out, and the centre too.", "Densities of states are of both spins, and are converged to about 5%, except beside narrow peaks and in dips. Those at the Fermi level are averaged over about 0.1 eV, so beside a steep edge they take in its tail.", "The rest of the states lies in shells that aren't named, such as most elements' outer s, or in no orbital, as between the atoms. Most metals' empty p shells aren't projected on, so their neighbours' counts and shares take in part of that weight.", "The remaining notes are on the crystal's structure and ground state.", "r²SCAN puts the magnetic metals Cr, Fe and Co too low in energy beside many of their compounds, so one that has been made can seem unstable, most of all where that element is among its competing phases.", "r²SCAN can give a metal moments that are too large, or that the real one lacks, and can choose the wrong order."], "caution": "The crystal's structure or ground state is in some doubt; see the notes after the results.", "structure": {"cell": {"a": 2.465, "c": 30.481}, "sites": [["Co", "3a", 0, 0, 0], ["Ni", "3a", 0, 0, 0.2014], ["Ni", "3a", 0, 0, 0.3992], ["Ni", "3a", 0, 0, 0.6008], ["Cu", "3a", 0, 0, 0.8007]], "relaxed_in": "r²SCAN", "starting_structure": "a calculated one from the Alexandria database"}, "values": {"filled_shells": {"Co 3d": {"electrons_per_atom": 7.7, "centre_eV": -2.98, "lower_mark_eV": -5.1, "upper_mark_eV": -0.9}, "Ni 3d": {"electrons_per_atom": 8.8, "centre_eV": -2.23, "lower_mark_eV": -4.3, "upper_mark_eV": -0.7}, "Cu 3d": {"electrons_per_atom": 9.8, "centre_eV": -3.09, "lower_mark_eV": -4.7, "upper_mark_eV": -1.5}}, "states_at_the_fermi_level_per_eV_per_atom": 0.89, "mean_states_per_eV_per_atom_in_ranges_from_the_fermi_level": {"−1.5 to 0 eV": 1.58, "−0.3 to 0 eV": 1.03, "0 to 0.3 eV": 0.88, "0 to 1.5 eV": 0.69}, "shares_at_the_fermi_level_percent": {"Ni 3d": 65, "Co 3d": 20, "Cu 3d": 3, "the rest": 12}, "states_at_the_fermi_level_per_eV_per_atom_of_its_element": {"Co 3d": 0.91, "Ni 3d": 0.96, "Cu 3d": 0.15}}, "ground_state": {"method": "r²SCAN", "program": "our DFT code", "energy_above_hull_meV_per_atom": 32, "magnetic_order": "ferromagnetic", "kind_of_order_is_decided_in_this_method": false}, "notes_on_the_results": {"notes": ["Within 1.5 eV of the Fermi level the density of states, per eV and atom and averaged over about 0.1 eV, is highest (2.55) at the lower end of that range. Within 1.5 eV of the Fermi level it is lowest (0.32) at the upper end of that range.", "The remaining notes are on the crystal's structure and ground state.", "The magnetic order is undecided, since the lowest states are too close to rank with confidence."]}, "run_times": {"this_property": ["Our DFT code, r²SCAN single point with density of states (5 atoms, 16×16×16 k-mesh, 31×31×31 k-mesh for the density of states, spin-polarised): 3.0 min on 16 vCPUs (AMD EPYC)."]}}